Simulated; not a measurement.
{"material": "amorphous SiO₂/largely crystalline HfO₂ with an oxide layer of 75% V and 25% Zr", "family": "dipole layers between amorphous silica and largely crystalline hafnia", "design": {"dopant": "Zr", "codopant": "V", "share": 75}, "added_cations_1e14_per_cm2": {"V": 5.44, "Zr": 1.81}, "method": "Learned potentials made this structure. NEP89 quenched the two films, and PET-MAD relaxed them, and then, with every mass set to 25 u, melted the middle of the stack at 5000 K, held it at 3200 K for 4.5 ps, cooled it to 1400 K in 9 ps and then to 100 K, and relaxed it. r²SCAN at 500 eV (PAW, Γ point, dipole correction) then relaxed it for up to 12 steps, towards 0.12 eV/Å. Atoms tagged 0 stayed where the potentials put them, and those tagged 2 moved as one body. The undoped stacks' and crystalline oxides' values were calculated beforehand in the DFT code, with the same PAW files. A threshold shift is the vacuum step of a blank, which is the same stack with a layer of HfO₂, less this stack's.", "check_against_measurements": "This method missed its check: for six elements, differences between mean shifts were 0.32 V off, where 0.25 was allowed and predicting no change gives 0.44. That supports a large change's direction, and not its size. The other quantities are unchecked. No measured shift was compared for V. No measured shift was compared for Zr.", "limits": "There is no silicon channel, gate metal or fixed charge, and the layer was put at the interface by hand. The potentials have no explicit long-range electrostatics. PET-MAD's energies favour large dipoles more than r²SCAN's do, so it probably exaggerates differences between layers. The slab's free faces can set its gap. The melt's height is fixed by an assumed volume for each oxide, which the added thickness mostly repeats.", "note": "This is one small glass. Its step scatters from glass to glass by 0.6 to 1.2 V, depending on the layer, so only the mean of many is a prediction. A state's shares are as the DFT code divides it among the atoms, and another division would give other shares.", "zero_of_the_shifts": "The blank only adds HfO₂ to HfO₂, which should shift nothing, yet its vacuum step lies 0.26 ± 0.05 V from that of the stack with no layer, for an unknown cause. So the zero of these shifts is unsure by about that much, and those from the blank were mostly more negative than the measured ones. This layer's mean shift is negative from the blank and positive from the stack with no layer, so the calculation doesn't show which way it moves a threshold.", "threshold_shift_of_all_cells_V": {"mean": -0.141, "standard_error": 0.065, "cells": 125, "mean_from_the_stack_with_no_layer": 0.126}, "r2SCAN": {"vacuum_step_hafnia_less_silica_eV": -1.423, "slab_gap_eV": 2.071, "highest_filled_state_shares": {"Si": 0.0, "O": 0.95, "Hf": 0.05, "Zr": 0.0, "V": 0.0}, "lowest_empty_state_shares": {"Si": 0.0, "O": 0.26, "Hf": 0.02, "Zr": 0.0, "V": 0.72}, "threshold_shift_V": -0.361, "largest_force_left_eV_per_angstrom": 0.102, "dopants": {"V": {"effective_coordination_number": 3.81, "oxygen_bond_angstrom": 1.727, "share_of_its_oxygens_on_Si": 0.18, "share_of_its_oxygens_on_Hf": 0.32}, "Zr": {"effective_coordination_number": 5.16, "oxygen_bond_angstrom": 2.049, "share_of_its_oxygens_on_Si": 0.2, "share_of_its_oxygens_on_Hf": 0.3}}, "Si_O_Si_bridges": 45, "oxygens_on_one_Si": 6, "O_O_bonds": 0}, "structure_from_the_learned_potentials": {"cell_angstrom": [10.5, 10.5, 30.0], "elements": "Si Si Si O O Si O Si O O O O O Si O Si O Si O O O Si O O Si O O O O O Si Si Si O Si Si O Si O O O O Si O Si O O O O O Si Si O O O Si Si O O O Si O O Si O O O O O O O O O O Hf O Hf Hf Hf O O Hf O O O O O O Hf Hf O Hf Hf O O Hf Hf O O Hf Hf Hf O O O Hf O Hf O Hf Hf O O O O O Hf O O Hf O O O O O O O O O O Hf O O O O O Hf O O Hf O O O Hf O O O O O O O Zr V O V O O V O O V O V O O Zr O O V O O", "tags": "011111111000010101011101111100100011001111100111110000000001000010010111211122221121122112212122121221212111221211121122111121211211222121222221111111111111111111111111111", "positions_angstrom": [[6.223, 4.49, 6.63], [6.214, 4.298, 9.728], [8.468, 2.568, 10.455], [3.174, 2.886, 11.796], [6.994, 8.382, 12.963], [1.838, 5.872, 10.246], [1.19, 4.753, 9.329], [0.15, 8.216, 14.054], [0.716, 9.604, 17.133], [4.187, 0.811, 5.98], [7.568, 8.087, 6.082], [6.368, 3.982, 8.158], [7.666, 4.291, 5.882], [5.441, 8.046, 12.581], [9.73, 7.758, 7.563], [3.826, 1.439, 12.004], [4.166, 2.169, 8.174], [8.159, 0.439, 12.175], [9.373, 4.705, 7.817], [8.916, 1.811, 11.797], [2.602, 0.541, 12.598], [2.689, 9.439, 12.482], [4.89, 8.663, 6.435], [0.655, 4.12, 17.144], [8.453, 8.22, 12.226], [6.956, 5.693, 9.887], [8.118, 7.67, 10.753], [7.114, 0.122, 10.916], [3.679, 10.112, 8.273], [10.27, 10.38, 7.29], [7.522, 0.212, 9.322], [9.988, 9.17, 8.304], [6.169, 7.696, 6.891], [6.127, 0.39, 8.455], [6.733, 7.259, 9.999], [3.871, 4.328, 11.741], [9.416, 6.224, 5.533], [9.2, 7.764, 6.028], [9.612, 3.638, 10.182], [2.665, 5.38, 11.538], [4.271, 9.156, 12.749], [9.566, 7.442, 13.119], [1.761, 8.142, 9.937], [8.571, 9.499, 8.981], [10.389, 3.931, 8.83], [5.491, 7.584, 11.018], [8.403, 1.571, 9.17], [6.999, 3.205, 10.625], [2.712, 6.949, 9.324], [9.17, 9.681, 12.1], [9.216, 4.729, 6.187], [3.746, 9.859, 6.653], [6.428, 7.874, 8.514], [5.076, 3.48, 6.025], [2.205, 9.547, 6.113], [0.645, 10.102, 5.957], [0.906, 2.618, 6.288], [0.977, 9.071, 8.924], [0.717, 1.18, 5.485], [4.741, 4.399, 10.366], [3.995, 2.358, 6.554], [5.842, 6.102, 6.592], [2.51, 2.918, 6.162], [4.596, 0.791, 8.936], [4.379, 0.929, 10.536], [0.59, 2.769, 7.908], [10.373, 3.712, 5.611], [0.786, 7.054, 10.722], [10.183, 8.895, 5.262], [4.876, 7.013, 13.704], [4.958, 1.526, 13.166], [2.515, 9.103, 10.935], [9.746, 4.595, 22.916], [4.538, 0.715, 21.04], [7.966, 4.693, 19.285], [6.33, 0.667, 19.112], [0.998, 0.46, 23.209], [6.246, 8.368, 24.306], [2.742, 3.122, 24.308], [6.246, 9.842, 22.917], [4.538, 3.221, 20.92], [9.676, 2.079, 20.516], [6.246, 1.87, 22.723], [0.891, 3.216, 20.524], [5.524, 9.609, 15.054], [4.494, 1.825, 24.681], [0.996, 1.83, 24.681], [4.375, 8.459, 20.607], [6.228, 2.027, 20.604], [9.746, 3.124, 24.308], [2.748, 9.845, 22.922], [9.757, 7.236, 20.609], [6.243, 3.121, 24.308], [5.92, 3.291, 18.693], [0.996, 7.078, 24.682], [9.749, 8.373, 24.31], [4.689, 9.961, 19.31], [2.746, 1.872, 22.723], [8.046, 8.456, 20.935], [4.496, 0.458, 23.208], [4.494, 5.707, 23.201], [8.058, 9.813, 19.403], [6.249, 7.119, 22.719], [4.566, 9.26, 17.419], [7.992, 1.826, 24.679], [0.928, 9.909, 19.427], [6.183, 5.814, 19.211], [2.726, 2.021, 20.537], [7.997, 7.075, 24.675], [0.995, 5.712, 23.205], [6.284, 7.308, 20.604], [0.992, 4.272, 24.735], [9.785, 0.612, 19.135], [7.329, 2.438, 15.793], [9.918, 1.424, 16.121], [4.495, 4.266, 24.729], [1.127, 4.682, 19.106], [1.029, 5.944, 21.004], [9.752, 1.874, 22.724], [2.747, 8.371, 24.308], [6.996, 5.394, 14.165], [7.875, 3.25, 20.727], [1.075, 8.503, 20.871], [8.003, 0.698, 21.041], [7.994, 4.268, 24.73], [7.984, 5.972, 21.041], [9.748, 9.845, 22.921], [9.762, 8.593, 19.111], [9.723, 5.72, 19.187], [6.245, 4.592, 22.916], [2.704, 7.268, 20.628], [0.982, 0.747, 21.051], [4.498, 7.073, 24.675], [2.745, 7.122, 22.721], [9.757, 7.124, 22.722], [2.772, 0.444, 19.19], [7.995, 5.707, 23.204], [6.387, 8.665, 19.112], [2.743, 4.594, 22.919], [7.996, 0.457, 23.208], [4.498, 9.515, 24.733], [7.995, 9.517, 24.734], [0.998, 9.52, 24.738], [4.466, 4.642, 19.53], [8.352, 9.915, 17.12], [2.308, 8.362, 18.611], [1.976, 4.983, 14.876], [9.363, 3.155, 18.717], [7.563, 0.61, 13.636], [1.55, 8.701, 13.37], [5.532, 6.98, 16.158], [6.001, 1.019, 14.735], [5.466, 5.485, 14.45], [9.911, 9.517, 14.748], [4.726, 8.402, 15.999], [5.074, 1.875, 16.49], [2.923, 8.018, 15.898], [1.662, 7.992, 17.044], [5.198, 4.425, 15.99], [2.86, 3.388, 19.008], [0.717, 5.381, 15.741], [4.731, 4.533, 13.111], [9.752, 10.267, 16.309], [0.466, 7.28, 15.34], [7.679, 4.425, 17.247], [9.245, 3.323, 16.626], [4.478, 5.972, 21.121], [1.181, 6.428, 17.42], [6.066, 3.211, 16.833], [2.855, 5.855, 19.172], [9.797, 4.632, 15.131]]}, "structure_after_r2SCAN": {"cell_angstrom": [10.5, 10.5, 30.0], "elements": "Si Si Si O O Si O Si O O O O O Si O Si O Si O O O Si O O Si O O O O O Si Si Si O Si Si O Si O O O O Si O Si O O O O O Si Si O O O Si Si O O O Si O O Si O O O O O O O O O O Hf O Hf Hf Hf O O Hf O O O O O O Hf Hf O Hf Hf O O Hf Hf O O Hf Hf Hf O O O Hf O Hf O Hf Hf O O O O O Hf O O Hf O O O O O O O O O O Hf O O O O O Hf O O Hf O O O Hf O O O O O O O Zr V O V O O V O O V O V O O Zr O O V O O", "tags": "011111111000010101011101111100100011001111100111110000000001000010010111211122221121122112212122121221212111221211121122111121211211222121222221111111111111111111111111111", "positions_angstrom": [[6.223, 4.49, 6.63], [6.234, 4.266, 9.73], [8.483, 2.545, 10.444], [3.251, 2.861, 11.878], [7.157, 8.275, 12.898], [1.877, 5.867, 10.22], [1.189, 4.755, 9.328], [0.318, 7.981, 13.916], [0.856, 9.211, 17.0], [4.187, 0.811, 5.98], [7.568, 8.087, 6.082], [6.368, 3.982, 8.158], [7.666, 4.291, 5.882], [5.58, 7.981, 12.587], [9.73, 7.758, 7.563], [3.903, 1.404, 12.016], [4.166, 2.169, 8.174], [8.277, 0.345, 12.107], [9.373, 4.705, 7.817], [8.98, 1.746, 11.745], [2.706, 0.462, 12.597], [2.817, 9.366, 12.419], [4.89, 8.663, 6.435], [0.843, 3.786, 16.954], [8.593, 8.127, 12.116], [6.998, 5.648, 9.873], [8.208, 7.609, 10.649], [7.163, 0.076, 10.905], [3.679, 10.112, 8.273], [10.27, 10.38, 7.29], [7.525, 0.21, 9.304], [9.988, 9.17, 8.304], [6.169, 7.696, 6.891], [6.127, 0.39, 8.455], [6.786, 7.213, 9.964], [3.91, 4.315, 11.742], [9.416, 6.224, 5.533], [9.2, 7.764, 6.028], [9.614, 3.63, 10.179], [2.7, 5.358, 11.511], [4.392, 9.081, 12.723], [9.706, 7.296, 12.952], [1.82, 8.14, 9.891], [8.571, 9.499, 8.981], [10.389, 3.931, 8.83], [5.578, 7.503, 11.032], [8.397, 1.572, 9.145], [7.012, 3.173, 10.635], [2.742, 6.927, 9.268], [9.297, 9.594, 11.977], [9.216, 4.729, 6.187], [3.746, 9.859, 6.653], [6.428, 7.874, 8.514], [5.076, 3.48, 6.025], [2.205, 9.547, 6.113], [0.645, 10.102, 5.957], [0.906, 2.618, 6.288], [0.977, 9.071, 8.924], [0.717, 1.18, 5.485], [4.759, 4.369, 10.356], [3.995, 2.358, 6.554], [5.842, 6.102, 6.592], [2.51, 2.918, 6.162], [4.596, 0.791, 8.936], [4.412, 0.929, 10.53], [0.59, 2.769, 7.908], [10.373, 3.712, 5.611], [0.86, 7.07, 10.711], [10.183, 8.895, 5.262], [5.054, 6.994, 13.778], [5.096, 1.424, 13.111], [2.646, 9.077, 10.862], [9.868, 4.118, 22.755], [4.667, 0.244, 20.878], [8.117, 4.279, 19.171], [6.433, 0.236, 18.943], [1.118, -0.018, 23.048], [6.367, 7.891, 24.145], [2.863, 2.644, 24.147], [6.367, 9.365, 22.756], [4.673, 2.759, 20.739], [9.819, 1.622, 20.371], [6.367, 1.392, 22.562], [1.039, 2.753, 20.44], [5.764, 9.357, 14.967], [4.615, 1.348, 24.52], [1.117, 1.353, 24.52], [4.491, 7.988, 20.434], [6.358, 1.568, 20.45], [9.867, 2.646, 24.147], [2.868, 9.368, 22.761], [9.882, 6.814, 20.454], [6.364, 2.643, 24.147], [6.099, 2.895, 18.54], [1.117, 6.601, 24.521], [9.87, 7.895, 24.149], [4.803, 9.508, 19.144], [2.868, 1.395, 22.562], [8.152, 7.996, 20.758], [4.617, -0.019, 23.047], [4.615, 5.229, 23.04], [8.172, 9.372, 19.237], [6.37, 6.641, 22.558], [4.682, 8.94, 17.208], [8.113, 1.348, 24.518], [1.056, 9.466, 19.273], [6.307, 5.376, 19.072], [2.857, 1.559, 20.387], [8.118, 6.598, 24.514], [1.116, 5.234, 23.044], [6.389, 6.866, 20.444], [1.113, 3.795, 24.574], [9.919, 0.2, 18.955], [7.494, 2.139, 15.679], [10.065, 1.086, 16.05], [4.616, 3.789, 24.568], [1.204, 4.192, 18.994], [1.146, 5.471, 20.842], [9.873, 1.397, 22.563], [2.868, 7.893, 24.147], [7.155, 5.261, 14.043], [8.018, 2.776, 20.544], [1.205, 8.038, 20.701], [8.13, 0.234, 20.875], [8.115, 3.79, 24.569], [8.116, 5.513, 20.892], [9.87, 9.367, 22.76], [9.883, 8.183, 18.967], [9.851, 5.348, 19.018], [6.366, 4.115, 22.755], [2.822, 6.794, 20.461], [1.098, 0.278, 20.893], [4.618, 6.596, 24.514], [2.866, 6.644, 22.56], [9.878, 6.647, 22.561], [2.89, 0.006, 19.04], [8.116, 5.23, 23.042], [6.494, 8.23, 18.944], [2.864, 4.117, 22.758], [8.117, -0.021, 23.047], [4.619, 9.038, 24.572], [8.116, 9.039, 24.573], [1.119, 9.043, 24.577], [4.57, 4.194, 19.361], [8.463, 9.54, 16.987], [2.49, 7.953, 18.445], [2.134, 4.643, 14.68], [9.646, 2.825, 18.605], [7.748, 0.439, 13.596], [1.696, 8.566, 13.277], [5.798, 6.693, 16.086], [6.138, 0.787, 14.636], [5.652, 5.372, 14.443], [10.035, 9.225, 14.663], [4.938, 8.08, 15.798], [5.212, 1.63, 16.349], [3.136, 7.622, 15.746], [1.85, 7.628, 16.864], [5.416, 4.192, 15.887], [2.96, 2.924, 18.867], [0.892, 5.068, 15.555], [4.804, 4.572, 13.079], [9.886, 9.93, 16.233], [0.671, 6.966, 15.126], [7.879, 4.072, 17.13], [9.458, 3.009, 16.474], [4.58, 5.497, 20.952], [1.33, 6.078, 17.212], [6.256, 2.928, 16.705], [2.945, 5.396, 18.994], [9.955, 4.315, 14.975]]}, "run_times": ["melt and quench of 2 cells with the learned potential PET-MAD, 64 runs (171 atoms): 2,370 to 6,006 s each on 4 vCPUs (AMD EPYC, Intel Xeon).", "r²SCAN relaxation, 128 runs (171 atoms): 114 to 1,258 s each on 16 vCPUs (AMD EPYC, Intel Xeon).", "HSE06 single point, 3 runs (171 atoms): 1,173 to 1,382 s each on 16 vCPUs (Intel Xeon)."]}